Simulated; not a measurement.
{"formula": "Mg2TaN3", "space_group": "C2/c", "property": "band gap under pressure", "method": {"name": "r²SCAN, from cells of slightly less and more volume with the shape and atoms relaxed, at 0 K", "program": "dft", "known_error": "In our tests of r²SCAN on nine mostly stiff crystals without moments, the gap's dE/d ln V was on average 1.0 eV from the measured one and its dE/dP 7 meV per GPa, though a soft crystal's error per GPa can be many times that."}, "notes": ["The slopes leave out spin–orbit coupling, which can change them.", "The remaining notes are on the crystal's structure and ground state.", "The gap in r²SCAN is typically 20 to 30% too narrow, by our tests."], "caution": "Some of these results are doubtful; see the notes after them.", "structure": {"cell": {"a": 9.463, "b": 6.16, "c": 5.681, "beta": 117.45}, "sites": [["Mg", "8f", 0.1642, 0.08, 0.0759], ["Ta", "4e", 0, 0.4109, 0.25], ["N", "4e", 0, 0.0994, 0.25], ["N", "8f", 0.156, 0.431, 0.0748]], "relaxed_in": "r²SCAN", "starting_structure": "a guess, made by putting other elements into another crystal's structure, and relaxing or resizing it with learned potentials"}, "values": {"gap_slope_with_pressure_meV_per_GPa": -6.0, "gap_slope_with_log_volume_eV": 0.95, "least_direct_gap_slope_with_log_volume_eV": 0.21, "hydrostatic_bulk_modulus_GPa": 157}, "ground_state": {"method": "r²SCAN", "program": "dft", "energy_above_hull_meV_per_atom": 0, "band_gap_eV": 2.0, "band_gap_with_spin_orbit_eV": 2.0, "magnetic_order": "none"}, "notes_on_the_results": {"notes": ["With 2% less and more volume (steps of 0.02 in ln V), and the shape and atoms relaxed, the pressure changes by +3.28 and −3.02 GPa, which is a bulk modulus of 157 GPa. Each 1% of volume changes a by 0.32%, b by 0.42% and c by 0.25%, and the angles too.", "The r²SCAN gap changes by −20 meV when squeezed and by +18 meV when stretched, so dE/d ln V is 0.95 eV and dE/dP is −6.0 meV per GPa.", "The least direct gap changes by −5 meV when squeezed and by +4 meV when stretched, so its dE/d ln V is 0.21 eV and its dE/dP is −1.3 meV per GPa.", "A slope of under 1 eV in the volume is within the method's error, so even its sign is unsure."]}, "run_times": {"this_property": ["r²SCAN relaxation in a fixed cell, 7 runs (12 atoms, 252 k-points): from 5 s (1 step) to 12 s (5 steps) on 16 vCPUs (AMD EPYC), summing to 61 s.", "r²SCAN single point with band energies, 3 runs (12 atoms, 60 k-points, bands at 76 k-points): 6 to 10 s each on 4 vCPUs (AMD EPYC), summing to 22 s.", "Together these used 18 vCPU-minutes."]}}